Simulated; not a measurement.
{"formula": "BaHfPt", "space_group": "P4/nmm", "property": "optical response and colour of a metal", "method": {"name": "r²SCAN", "program": "dft", "known_error": "In our tests on 21 metals, its reflectance near 633 nm missed the measured one by 4 percentage points in the median, but by 19 to 28 in copper, TiN and AuAl₂, and in an earlier test by 38 in VN."}, "notes": ["The spectrum is that of independent particles, without local fields or spin–orbit coupling. The free electrons' damping isn't calculated, but taken as 0.1 eV. The transitions between bands are smeared by 0.1 eV, and their lifetimes, which would smooth peaks and dips, are left out.", "A reflectance is a flat surface's at normal incidence, and the colour is that of its mirror reflection in daylight. They and ε are means over polarisations. The film is free-standing and has that mean ε, and the sunlight is AM1.5G. The sphere is far smaller than the wavelength, and a value for a range is a mean over photon energy. The dip is the lowest clear local minimum from 390 to 750 nm, and its place is only rough.", "The lowest plasmon is taken as the first energy at which ε₁ rises through zero with an ε₂ under 2, or under 5 if that zero is sharp. The strongest peak of energy loss can lie far higher."], "values": {"unscreened_plasma_energy_of_free_electrons_eV": 3.54, "least_unscreened_plasma_energy_over_polarisations_eV": 3.18, "polarisation_of_plasmon_and_onset": "across c", "lowest_plasmon_eV": 6.12, "interband_onset_eV": null, "reflectance_percent": {"450 nm": 37, "550 nm": 43, "633 nm": 48, "650 nm": 50}, "permittivity_at_633_nm": {"ε1": -0.13, "ε2": 14}, "dip_in_reflectance": {"wavelength_nm": 480, "reflectance_percent": 36}, "interband_ε2": {"0.5 eV": 19, "0.75 eV": 18, "1 eV": 12, "1.25 eV": 12, "1.5 eV": 16, "2 eV": 13, "3 eV": 12, "5 eV": 7.9}, "plasmonic_quality_−ε1/ε2_at_633_nm": 0.01, "colour_CIELAB": {"L*": 71, "a*": 4, "b*": 6, "C*": 7}, "sunlight_absorbed_by_an_opaque_piece_percent": 53, "daylight_through_a_10_nm_film_percent": 38, "width_of_hyperbolic_range_eV": 0.0, "absorption_of_a_small_sphere_in_water_um2_per_um3": {"400 to 700 nm": 18, "700 to 1350 nm": 7.2}, "mean_interband_ε2_from_800_to_2500_nm": 15}, "structure": {"origin_choice": 2, "cell": {"a": 4.754, "c": 7.546}, "sites": [["Ba", "2c", 0.25, 0.25, 0.3735], ["Hf", "2a", 0.75, 0.25, 0], ["Pt", "2c", 0.25, 0.25, 0.8349]], "relaxed_in": "r²SCAN", "starting_structure": "a calculated one from the Alexandria database"}, "ground_state": {"method": "r²SCAN", "program": "dft", "energy_above_hull_meV_per_atom": 65, "magnetic_order": "none"}, "notes_on_the_results": {"notes": ["The free electrons' plasma energy is 3.54 eV (3.7 across c and 3.2 along c). The plasmon is given for light polarised across c, where the crystal conducts best. That polarisation's ε₁ first rises through zero at 1.05 eV, but with an ε₂ of 15 that is too damped to count as a plasmon. The lowest zero that is sharp, or has little loss, is the plasmon at 6.12 eV. By axis, the lowest plasmons are: 6.12 eV (a zero at 1.05 eV is too damped) across c and none under 8 eV (a zero at 0.97 eV is too damped) along c.", "Up to 8 eV, the mean ε₂ of the transitions between bands has local peaks of 18 at 1.7 eV, 12 at 3.0 eV, 8.7 at 5.1 eV and 6.8 at 6.5 eV. For light polarised across c, the ε₂ of the transitions between bands is already over 1 at 0.3 eV, the lowest energy that is looked at, so no onset is given. A clear window, in which it stays under 1 just above the plasmon, is looked for only where the plasmon lies under 5 eV.", "At 633 nm, by axis, ε is −0.37 + 14i across c and 0.35 + 14i along c.", "Between 0.5 and 5 eV, a small sphere of it in water absorbs with its most prominent peak at 4.74 eV, where its cross-section for each volume is 57 μm² per μm³ and ε is 0.02 + 6.9i for the polarisation that absorbs most. The sphere's plasmon needs ε₁ near −3.5 and a small ε₂.", "From 5.48 eV to 6.12 eV, ε₁ is negative for one polarisation and positive for another, and that is the widest of several such stretches. But to count as hyperbolic it has to be larger in size than ε₂ in both, and no such range is 0.05 eV wide. Within that stretch it comes nearest at 5.52 eV, where ε is −0.43 + 6.0i across c and 0.36 + 4.6i along c."]}, "run_times": {"this_property": ["r²SCAN single point with independent-particle optics (6 atoms, 384 k-points, 192-point k-mesh for the optics, 133 bands, k·p interpolation between the k-points): 59 s on 4 vCPUs (AMD EPYC)."]}}